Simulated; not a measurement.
{"formula": "RbLiGa2H8", "space_group": "R-3", "property": "band gap", "method": {"name": "HSE06, without phonons or spin–orbit coupling, but for the values that name the coupling", "program": "dft"}, "notes": ["HSE06's band edges were sought on its k-mesh, at points where the ground state's bands lie at or near their edges, and where its own levels pointed to a narrower gap. So a place that symmetry doesn't fix is usually taken from those bands, and is only rough.", "Coordinates of k are in the reciprocal axes of the conventional cell."], "structure": {"cell": {"a": 4.967, "c": 23.315}, "sites": [["Rb", "3a", 0, 0, 0], ["Li", "3b", 0, 0, 0.5], ["Ga", "6c", 0, 0, 0.238], ["H", "6c", 0, 0, 0.3066], ["H", "18f", 0.0148, 0.3782, 0.8851]], "relaxed_in": "r²SCAN", "starting_structure": "a calculated one from the Alexandria database"}, "values": {"band_gap_eV": 6.19, "gap_type": "indirect", "valence_top_at": "near k = (0, 0.17, 0.38)", "conduction_bottom_at": "zone-boundary point k = (0, 0.5, 1)", "least_direct_gap_eV": 6.45, "least_direct_gap_at": "near k = (0, 0.38, 1)", "band_gap_with_spin_orbit_eV": 6.19}, "ground_state": {"method": "r²SCAN", "program": "dft", "energy_above_hull_meV_per_atom": 10, "band_gap_eV": 5.53, "magnetic_order": "none"}, "notes_on_the_results": {"notes": ["Spin–orbit coupling doesn't change the gap in r²SCAN on this structure, and so is taken not to change HSE06's."], "on_the_method": {"known_error": "In our tests on 19 crystals other than halides to which it gave over 6 eV, HSE06 missed the measured gap, mostly an edge of absorption, by 0.65 eV on average, and was usually too narrow."}}, "run_times": {"this_property": ["HSE06 single point with band energies (12 atoms, 32 k-points, bands at 2 k-points): 7 s on 16 vCPUs (Intel Xeon).", "r²SCAN+SOC single point with band energies (12 atoms, 64 k-points, with a search for the band edges over many further k-points): 3 s on 16 vCPUs (AMD EPYC).", "Together these used 2.7 vCPU-minutes.", "Of these, the runs added for a study of the band edges with spin–orbit coupling (methods run: r²SCAN+SOC) used 48 vCPU-seconds.", "A calculation may also rest on runs that weren't added for it."]}}